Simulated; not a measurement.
{"formula": "CrAlB4", "space_group": "Immm", "property": "electric field gradients and quadrupole couplings", "method": {"name": "r²SCAN", "program": "dft", "known_error": "In our tests on 74 crystals, none a known magnet or with a U, 83 quadrupole couplings lay typically 10% from the measured ones, but small ones can be far off, and in four salts with nearly degenerate d orbitals Fe's Mössbauer splittings were mostly 1.6 to 3 times too large."}, "notes": ["The gradients are for atoms at rest. Vzz is the tensor's principal value of largest size. A coupling is the size of eQVzz/h, for the isotope's tabulated quadrupole moment Q (Stone, IAEA, INDC(NDS)-0833, 2021).", "The gradients are those of the magnetic state, whose order, uneven filling of the orbitals or slight distortion can give a site a gradient or an asymmetry that the structure's symmetry forbids. Where it makes a site's atoms differ, the largest is given. An NQR line leaves out the hyperfine field of that order, which would split it.", "The remaining notes are on the crystal's structure and ground state.", "r²SCAN puts the magnetic metals Cr, Fe and Co too low in energy beside many of their compounds, so one that has been made can seem unstable, most of all where that element is among its competing phases.", "r²SCAN can give a metal moments that are too large, or that the real one lacks, and can choose the wrong order."], "caution": "Some of these results are doubtful; see the notes after them.", "values": {"sites": {"Cr": {"Vzz_1e21_V_per_m2": -3.42, "asymmetry": 0.48, "isotope": "53Cr", "quadrupole_coupling_size_MHz": 12.4, "highest_NQR_line_MHz": 6.44}, "Al": {"Vzz_1e21_V_per_m2": 0.51, "asymmetry": 0.0, "Vzz_axis": "along c", "isotope": "27Al", "quadrupole_coupling_size_MHz": 1.82, "highest_NQR_line_MHz": 0.547}, "B": {"Vzz_1e21_V_per_m2": 1.01, "asymmetry": 0.06, "isotope": "11B", "quadrupole_coupling_size_MHz": 0.992, "highest_NQR_line_MHz": 0.496}}}, "structure": {"cell": {"a": 2.99, "b": 5.128, "c": 6.331}, "sites": [["Cr", "2a", 0, 0, 0], ["Al", "2c", 0.5, 0.5, 0], ["B", "8l", 0, 0.3335, 0.2469]], "relaxed_in": "r²SCAN", "starting_structure": "a calculated one from the Alexandria database"}, "ground_state": {"method": "r²SCAN", "program": "dft", "energy_above_hull_meV_per_atom": 31, "magnetic_order": "antiferromagnetic"}, "notes_on_the_results": {"notes": ["By Löwdin's projections, Al's p orbital along the axis of Vzz holds 0.43 electrons, and the two across it 0.50 each on average. These counts move charge from anions to cations, so they compare only between sites with like neighbours, and to about 0.03 electron. In our tests an imbalance of under 0.2 electron followed the gradient poorly.", "At Cr and B, a coarser mesh of k-points may change the gradient by up to a quarter, or by 0.04 × 10²¹ V/m² where it is small."]}, "run_times": {"this_property": ["r²SCAN single point with electric field gradients, 2 runs (12 atoms, spin-polarised): 7 s (924 k-points) and 19 s (1,890 k-points) on 16 vCPUs (AMD EPYC).", "r²SCAN single point (12 atoms, 924 k-points, spin-polarised): 19 s on 16 vCPUs (AMD EPYC).", "Together these used 12 vCPU-minutes."]}}